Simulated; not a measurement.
{"material": "Im-3m Ta(110) on P2₁/c MoO₂(010)", "family": "joints between two conductors", "design": {"substrate": "MoO2", "film": "Ta", "fit": 1}, "method": "One abrupt interface between two stoichiometric slabs in vacuum, at 0 K, with the film strained to the substrate. Each crystal was relaxed beforehand in r²SCAN+rVV10 in VASP. The learned potential PET-MAD ranked its faces and endings, and with D3 chose the arrangement, and but for a ferromagnet set the film's thinning and inner displacements and each slab's far face, which DFT holds as they are. r²SCAN+rVV10 in our DFT code (PAW, 480 eV, dipole correction) relaxed up to 6 Å on each side of the interface, and the same atoms of each slab alone, for up to three pairs of endings. The values are those of the pair with the highest work of separation less what its two cuts cost in the potential.", "check_against_measurements": {"summary": "The works were compared with published values for 30 pairs. The 6 pairs of solid elements, whose values rest on estimated surface energies, were 0.27 J/m² off (root mean square), but the 24 of a metal on a carbide, nitride or boride, mostly measured as liquid drops and then raised by 28% (the median by which the solid metals' calculated surface energies exceed their liquids' measured surface tensions), were 1.3 J/m² too high on average, and their differences hardly beat predicting none (1.15 against 1.26 J/m²). The work functions of 41 faces, nearly all of elements, were 0.31 eV off, and 0.11 eV too low on average. Works between other compounds, and the distance, are unchecked. About a fifth of the library was added after this comparison: most of its magnets, ordered alloys and semimetals, every crystal of over 24 atoms, and those with Pr, Nd or a noble gas.", "properties": {"work of separation": {"bar": "missed, with an error in a change of 1.18 J/m², against a bar of 0.45 and 1.44 for predicting no change", "least_change_taken_as_resolved": "1.45 J/m²"}, "contact potential": {"bar": "missed, with an error in a change of 0.41 eV, against a bar of 0.30 and 0.82 for predicting no change", "least_change_taken_as_resolved": "0.45 eV"}}}, "warnings": ["Nothing tests whether the two crystals would react, or whether this interface could be grown. Other faces, endings or oxygen contents can give very different values."], "substrate": {"formula": "MoO2", "space_group": "P2_1/c", "lattice_lengths_A": [5.534, 4.865, 5.636], "face": "(010)", "cells_in_the_ending": 1, "outer_planes_before_relaxing": "O₂, Mo₂ at 1.1 Å, O₂ at 2.1 Å, O₂ at 2.5 Å", "bare_work_function_eV": 6.13}, "film": {"formula": "Ta", "space_group": "Im-3m", "lattice_lengths_A": [3.294, 3.294, 3.294], "face": "(110)", "cells_in_the_ending": 1, "outer_planes_before_relaxing": "Ta, Ta at 2.3 Å", "bare_work_function_eV": 4.93}, "fit": "7 cells of Ta(110) on 2 of MoO₂(010), with [1-13] along [101], in 53.9 Å² and 95 atoms; the film is strained by +4.8% and −4.2% in the plane and −0.5% along its normal", "values": {"work_of_separation_J_per_m2": 3.74, "shortest_distance_across_A": 1.93, "contact_potential_eV": -1.19}, "standard_errors": {}, "definitions": {"work_of_separation_J_per_m2": "The energy to part the interface into two relaxed slabs, with the film still strained.", "shortest_distance_across_A": "The shortest distance between an atom of the substrate and one of the film.", "contact_potential_eV": "The film's work function less the substrate's, on the bare faces that join."}, "search": ["the learned potential PET-MAD, with D3's dispersion, relaxed 32 placings, and has a work of separation of 3.43 J/m² for this one", "MoO₂ ends, before relaxing and in one cell of its face, in O₂, Mo₂ at 1.1 Å, O₂ at 2.1 Å, O₂ at 2.5 Å"], "other_endings": [], "bonding": "shortest distance across 1.93 Å (Ta–O, the film's atom first); contacts within 1.17 times their covalent radii and 0.7 Å of both atoms' shortest: Ta–O 14.8 per nm² at 1.93–2.27 Å, Ta–Mo 7.4 per nm² at 2.71–2.82 Å", "structure": {"cell_A": [[-2.699, 4.871, 0.0], [-8.369, -4.871, 0.0], [0.0, 0.0, 35.84]], "symbols": "O O Mo Mo O O O O Mo Mo O O O O Mo Mo O O O O Mo Mo O O O O Mo Mo O O O O Mo Mo O O O O Mo Mo O O O O Mo Mo O O O O Mo Mo O O O O Mo Mo O O Ta Ta Ta Ta Ta Ta Ta Ta Ta Ta Ta Ta Ta Ta Ta Ta Ta Ta Ta Ta Ta Ta Ta Ta Ta Ta Ta Ta Ta Ta Ta Ta Ta Ta Ta", "substrate_atoms": 60, "positions_from_the_learned_potential_A": [[-5.37, 0.01, 6.6], [-6.39, 2.7, 6.89], [-0.63, 1.09, 7.95], [-4.8, -1.11, 8.04], [-2.3, 1.94, 8.81], [-3.71, 4.24, 8.88], [-5.08, 1.83, 9.27], [-3.63, -0.44, 9.34], [-3.47, 1.38, 10.36], [-4.78, 3.48, 10.42], [-1.9, 0.44, 11.3], [-3.15, 3.04, 11.42], [-4.58, 0.59, 11.72], [-6.03, 2.87, 11.81], [-0.67, 1.04, 12.76], [-4.86, -1.04, 12.84], [-2.24, 1.97, 13.7], [-3.7, 4.26, 13.81], [-5.1, 1.84, 14.17], [-3.64, -0.45, 14.26], [-3.42, 1.42, 15.15], [-4.76, 3.51, 15.25], [-1.86, 0.5, 16.1], [-3.06, 3.06, 16.13], [-4.51, 0.7, 16.65], [-3.3, -1.87, 16.74], [-0.61, 0.97, 17.69], [-4.92, -0.9, 17.73], [-2.44, 1.75, 18.54], [-3.99, 4.02, 18.23], [-10.91, 0.01, 6.6], [-9.22, -2.17, 6.89], [-6.16, 1.09, 7.95], [-10.34, -1.11, 8.04], [-5.13, -2.93, 8.81], [-6.54, -0.64, 8.88], [-7.92, -3.04, 9.27], [-9.17, -0.44, 9.34], [-6.31, -3.49, 10.36], [-7.61, -1.39, 10.42], [-7.43, 0.44, 11.3], [-5.98, -1.84, 11.42], [-7.41, -4.29, 11.72], [-8.86, -2.0, 11.81], [-6.2, 1.04, 12.76], [-10.4, -1.04, 12.84], [-5.07, -2.9, 13.74], [-6.52, -0.61, 13.84], [-7.94, -3.06, 14.19], [-9.18, -0.48, 14.29], [-6.29, -3.5, 15.2], [-7.61, -1.42, 15.3], [-7.41, 0.46, 16.13], [-5.95, -1.87, 16.27], [-10.01, 0.56, 16.7], [-8.79, -2.03, 16.78], [-6.23, 1.17, 17.52], [-10.41, -1.17, 17.74], [-5.11, -2.86, 18.75], [-6.83, -0.66, 18.44], [-3.81, 4.17, 29.24], [-2.48, 0.34, 27.06], [-3.81, 4.16, 24.71], [-2.52, 0.34, 22.36], [-3.78, 4.15, 20.15], [-3.88, -1.4, 29.24], [-5.25, -0.36, 27.06], [-3.89, -1.4, 24.71], [-5.25, -0.39, 22.4], [-3.88, -1.48, 20.15], [-3.85, 1.39, 29.24], [-5.21, 2.43, 27.06], [-3.85, 1.38, 24.71], [-5.21, 2.4, 22.37], [-3.88, 1.28, 19.96], [-6.66, -2.09, 29.24], [-8.03, -1.05, 27.06], [-6.66, -2.1, 24.71], [-8.03, -1.05, 22.37], [-6.7, -2.08, 19.99], [-6.62, 0.69, 29.24], [-7.99, 1.73, 27.06], [-6.62, 0.68, 24.71], [-8.02, 1.74, 22.41], [-6.64, 0.64, 20.11], [-9.44, -2.79, 29.24], [-2.44, 3.12, 27.06], [-9.44, -2.8, 24.71], [-2.44, 3.11, 22.43], [-9.48, -2.75, 20.13], [-9.4, -0.01, 29.24], [-8.07, -3.84, 27.06], [-9.4, -0.01, 24.71], [-8.08, -3.84, 22.4], [-9.54, 0.02, 20.13]], "relaxed_positions_A": [[-5.37, 0.01, 6.6], [-6.39, 2.7, 6.89], [-0.63, 1.09, 7.95], [-4.8, -1.11, 8.04], [-2.3, 1.94, 8.81], [-3.71, 4.24, 8.88], [-5.08, 1.83, 9.27], [-3.63, -0.44, 9.34], [-3.47, 1.38, 10.36], [-4.78, 3.48, 10.42], [-1.9, 0.44, 11.3], [-3.15, 3.04, 11.42], [-4.58, 0.59, 11.72], [-6.03, 2.87, 11.81], [-0.67, 1.04, 12.76], [-4.86, -1.04, 12.84], [-2.24, 1.98, 13.69], [-3.7, 4.26, 13.8], [-5.1, 1.84, 14.18], [-3.65, -0.44, 14.27], [-3.43, 1.42, 15.16], [-4.76, 3.51, 15.25], [-1.88, 0.52, 16.09], [-3.02, 3.08, 16.11], [-4.53, 0.73, 16.66], [-3.29, -1.87, 16.74], [-0.63, 0.94, 17.65], [-4.95, -0.88, 17.7], [-2.42, 1.76, 18.51], [-4.0, 4.01, 18.25], [-10.91, 0.01, 6.6], [-9.22, -2.17, 6.89], [-6.16, 1.09, 7.95], [-10.34, -1.11, 8.04], [-5.13, -2.93, 8.81], [-6.54, -0.64, 8.88], [-7.92, -3.04, 9.27], [-9.17, -0.44, 9.34], [-6.31, -3.49, 10.36], [-7.61, -1.39, 10.42], [-7.43, 0.44, 11.3], [-5.98, -1.84, 11.42], [-7.41, -4.29, 11.72], [-8.86, -2.0, 11.81], [-6.2, 1.04, 12.76], [-10.4, -1.04, 12.84], [-5.07, -2.9, 13.74], [-6.52, -0.62, 13.85], [-7.94, -3.07, 14.2], [-9.19, -0.48, 14.3], [-6.29, -3.5, 15.21], [-7.62, -1.43, 15.29], [-7.42, 0.46, 16.13], [-5.92, -1.87, 16.27], [-9.98, 0.58, 16.75], [-8.77, -2.03, 16.76], [-6.25, 1.17, 17.5], [-10.39, -1.16, 17.73], [-5.03, -2.79, 18.76], [-6.85, -0.63, 18.49], [-3.77, 4.16, 29.25], [-2.45, 0.32, 27.06], [-3.78, 4.15, 24.72], [-2.47, 0.32, 22.38], [-3.73, 4.14, 20.16], [-3.85, -1.41, 29.25], [-5.22, -0.37, 27.06], [-3.85, -1.42, 24.72], [-5.21, -0.38, 22.41], [-3.81, -1.45, 20.14], [-3.81, 1.37, 29.25], [-5.18, 2.41, 27.06], [-3.82, 1.37, 24.72], [-5.17, 2.4, 22.39], [-3.83, 1.29, 19.98], [-6.63, -2.11, 29.25], [-8.0, -1.07, 27.06], [-6.63, -2.11, 24.72], [-7.99, -1.06, 22.39], [-6.64, -2.08, 20.03], [-6.59, 0.68, 29.25], [-7.96, 1.72, 27.06], [-6.59, 0.67, 24.72], [-7.99, 1.73, 22.44], [-6.62, 0.67, 20.14], [-9.41, -2.8, 29.25], [-2.41, 3.11, 27.06], [-9.41, -2.81, 24.72], [-2.4, 3.07, 22.45], [-9.43, -2.76, 20.11], [-9.37, -0.02, 29.25], [-8.04, -3.85, 27.06], [-9.37, -0.03, 24.72], [-8.03, -3.85, 22.42], [-9.49, -0.01, 20.14]], "largest_force_eV_per_A": 0.051}, "run_times": ["structure search with the learned potential PET-MAD and D3 (95 atoms): 181 s on 16 vCPUs (AMD EPYC).", "r²SCAN+rVV10 relaxation of a slab in our DFT code, 3 runs (35 to 95 atoms): 55 to 241 s each on 16 vCPUs (AMD EPYC).", "r²SCAN+rVV10 single point of a slab in our DFT code, 3 runs (35 to 95 atoms): 28 to 140 s each on 16 vCPUs (AMD EPYC, Intel Xeon)."]}